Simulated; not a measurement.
{"formula": "Cu2ZnGeSe4", "space_group": "I-4", "property": "orbital make-up of the electronic states", "method": {"name": "r²SCAN, with Löwdin's projections of the states", "program": "our DFT code", "known_error": "In our tests on 61 crystals, our DFT code and VASP agreed within 0.05 eV on a centre and 1 point on a share nine times in ten, but another choice of orbitals often changes a share by 10 to 60% of itself, and typically moves a centre by 0.1 eV, or by 0.3 for an early metal's d and 0.7 for a metal's p."}, "notes": ["Our DFT code projects the states on free atoms' orbitals, made orthogonal by Löwdin's method, and our own script averages over energy, so counts and shares are approximate.", "A shell's centre is the mean energy of the middle 80% of its filled states, over all its element's atoms, and its marks are the means around their 10% and 90% points. Its count includes its share of the bonds, so a formally empty shell has one too.", "In our tests against measurement (in arXiv:1505.05245 and arXiv:2007.11150), r²SCAN put the d states of Zn and Cd 1.6 to 3.2 eV too high.", "Energies are from the valence-band top, and states are counted down to −12 eV, or −17 for Zn 3d, Ge 4s, Ge 4p and Se 4p. A shell may have gaps between its marks, so its centre is a mean and needn't be a level. Weight in a distant band can pull a mark far out, and the centre too.", "The shares of the highest filled and the lowest empty state are means over any states that are degenerate with them. Those within 0.3 eV can differ, since a flatter band nearby can outweigh that state.", "The rest of the states lies in shells that aren't named, such as most elements' outer s, or in no orbital, as between the atoms. At the lowest empty state it is so large that the named shells are a poor description. Most metals' empty p shells aren't projected on, so their neighbours' counts and shares take in part of that weight.", "These states are calculated without spin–orbit coupling, which would split Se 4p.", "The remaining notes are on the crystal's structure and ground state.", "r²SCAN puts Cu's and Ag's filled d levels too high, so such a compound's gap is typically 0.6 to 1.1 eV too narrow, and can close."], "structure": {"cell": {"a": 5.599, "c": 11.109}, "sites": [["Cu", "2a", 0, 0, 0], ["Cu", "2c", 0, 0.5, 0.25], ["Zn", "2b", 0, 0, 0.5], ["Ge", "2d", 0, 0.5, 0.75], ["Se", "8g", 0.2462, 0.2452, 0.1256]], "relaxed_in": "r²SCAN", "starting_structure": "a calculated one from the Open Quantum Materials Database"}, "values": {"filled_shells": {"Cu 3d": {"electrons_per_atom": 9.8, "centre_eV": -1.99, "lower_mark_eV": -3.7, "upper_mark_eV": -0.9}, "Zn 3d": {"electrons_per_atom": 10.0, "centre_eV": -7.43, "lower_mark_eV": -7.5, "upper_mark_eV": -7.0}, "Ge 4s": {"electrons_per_atom": 1.4, "centre_eV": -10.14, "lower_mark_eV": -14.9, "upper_mark_eV": -5.5}, "Ge 4p": {"electrons_per_atom": 2.2, "centre_eV": null, "lower_mark_eV": null, "upper_mark_eV": -2.3}, "Se 4p": {"electrons_per_atom": 4.7, "centre_eV": -3.83, "lower_mark_eV": -6.4, "upper_mark_eV": -1.0}}, "shares_within_0.3_eV_of_the_valence_band_top_percent": {"Se 4p": 53, "Cu 3d": 42, "Ge 4p": 1, "Zn 3d": 1, "the rest": 3}, "shares_within_0.3_eV_of_the_conduction_band_bottom_percent": {"Se 4p": 45, "Ge 4s": 24, "Cu 3d": 8, "the rest": 22}, "shares_of_the_highest_filled_state_percent": {"Se 4p": 56, "Cu 3d": 41, "Zn 3d": 1, "the rest": 2}, "shares_of_the_lowest_empty_state_percent": {"Se 4p": 26, "Ge 4s": 19, "Cu 3d": 5, "the rest": 49}}, "ground_state": {"method": "r²SCAN", "program": "our DFT code", "energy_above_hull_meV_per_atom": 3, "magnetic_order": "none"}, "notes_on_the_results": {"notes": ["Part of Ge 4p lies far down, among the s bands, which pull its lower mark down to −14.0 eV, and can pull its centre too, which comes out at −6.28 eV, so neither is given as a value."]}, "run_times": {"this_property": ["Our DFT code, r²SCAN single point with density of states (8 atoms, 6×6×6 k-mesh, 11×11×11 k-mesh for the density of states): 22 s on 16 vCPUs (AMD EPYC)."]}}